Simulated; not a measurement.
{"formula": "Ba4AlAs4", "space_group": "P4_2/nmc", "property": "band gap", "method": {"name": "HSE06, without phonons or spin–orbit coupling", "program": "dft", "known_error": "In our tests HSE06 closed several narrow gaps, of up to 0.3 eV, and an optical one of 0.75 eV. A zero can also be false where the real crystal has a lower symmetry."}, "values": {"band_gap_eV": 0.0}, "structure": {"origin_choice": 2, "cell": {"a": 9.389, "c": 6.835}, "sites": [["Ba", "8g", 0.25, 0.0188, 0.5635], ["Al", "2a", 0.75, 0.25, 0.75], ["As", "8g", 0.25, 0.5255, 0.0525]], "relaxed_in": "r²SCAN+rVV10", "starting_structure": "a calculated one from the Alexandria database"}, "ground_state": {"method": "r²SCAN+rVV10", "program": "dft", "energy_above_hull_meV_per_atom": 72, "band_gap_eV": 0.0, "magnetic_order": "none"}, "run_times": {"this_property": ["HSE06 single point with band energies (18 atoms, 36 k-points, bands at 8 k-points): 51 s on 32 vCPUs (Intel Xeon)."]}}